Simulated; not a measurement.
{"formula": "Ba2MgSi2O7", "space_group": "C2/c", "property": "surface energy and band edges", "of": {"face": "(0 0 1)", "termination": "O, with Ba at 0.56 Å and SiO at 1.42 Å beneath it as cut"}, "method": {"name": "r²SCAN on a slab, with HSE06 for the band edges that are marked so", "program": "dft", "known_error": "In our tests on ten faces, ionisation energies were on average 0.4 eV off in HSE06 and 0.8 in r²SCAN, and up to 1.1 and 1.7 too low (MgO), and seven faces' affinities 0.3 and 0.4 eV off on average, and up to 0.9 and 1.2; the surface energy is untested."}, "notes": ["The band edges are the crystal's own, and leave out the face's states in the gap.", "The cut isn't flat, but goes round some atoms.", "The cut breaks 17.7 Ba–O (2.70 to 2.94 Å) and 4.4 Mg–O (1.95 Å) bonds per nm², for the two new faces together.", "The slab is bare and stoichiometric. A learned potential (PET-OMat) chose its cut and starting positions, from which r²SCAN relaxed it, with its middle held. A reconstruction may have been missed.", "The remaining notes are on the crystal's structure and ground state.", "The gap in r²SCAN is typically 20 to 30% too narrow, by our tests."], "values": {"surface_energy_J_per_m2": 1.27, "ionisation_energy_eV": 6.33, "electron_affinity_eV": 1.1, "ionisation_energy_hse06_eV": 7.11, "electron_affinity_hse06_eV": 0.86, "gap_at_face_eV": 3.8, "filled_surface_states_above_valence_top_eV": 0.92, "empty_surface_states_below_conduction_bottom_eV": 0.51, "tensile_surface_stress_averaged_over_directions_N_per_m": 0.7, "outer_atoms_move_out_from_slab_middle_A": {"O": -0.09}}, "structure": {"cell": {"a": 8.429, "b": 10.739, "c": 8.463, "beta": 110.77}, "sites": [["Ba", "8f", 0.2264, 0.0437, 0.4742], ["Mg", "4e", 0, 0.7417, 0.25], ["Si", "8f", 0.1145, 0.2835, 0.1367], ["O", "4e", 0, 0.3343, 0.25], ["O", "8f", 0.0291, 0.3523, 0.9551], ["O", "8f", 0.1105, 0.1337, 0.132], ["O", "8f", 0.1983, 0.1567, 0.7673]], "relaxed_in": "r²SCAN", "starting_structure": "a calculated one from the Materials Project", "slab": {"atoms": 72, "thickness_A": 23.7, "surface_cell": {"a": 6.83, "b": 6.83, "gamma": 103.7}}}, "ground_state": {"method": "r²SCAN", "program": "dft", "energy_above_hull_meV_per_atom": 0, "magnetic_order": "none"}, "notes_on_the_results": {"notes": ["Another cut of this face gives 1.23 J/m²."]}, "run_times": {"this_property": ["The learned potential PET-OMat, first guess at the structure, which DFT may not use (24 atoms): 10 s on 4 vCPUs (AMD EPYC).", "The learned potential PET-OMat, screening and relaxations of candidate slabs, 3 runs (at most 128 atoms): from 3.2 min (1 face) to 16 min (13 faces) on 16 vCPUs (AMD EPYC), summing to 24 min.", "r²SCAN relaxation in a fixed cell, 8 runs (cell with vacuum): from 21 s (48 atoms, 6 k-points, 7 steps) to 44 s (72 atoms, 9 k-points, 8 steps) on 16 vCPUs (AMD EPYC), summing to 3.6 min.", "r²SCAN single point, 11 runs (cell with vacuum): from 10 s (48 atoms, 4 k-points) to 28 s (72 atoms, 9 k-points) on 16 vCPUs (AMD EPYC), summing to 3.2 min.", "r²SCAN single point, 4 runs: from 10 s (24 atoms, 36 k-points) to 27 s (48 atoms, 4 k-points, cell with vacuum) on 4 vCPUs (AMD EPYC), summing to 72 s.", "r²SCAN single point with band energies, 4 runs (72 atoms, 9 k-points, bands at 20 k-points, cell with vacuum): 54 to 58 s each on 16 vCPUs (AMD EPYC), summing to 3.7 min.", "r²SCAN single point with band energies, 2 runs (24 atoms, bands at 1 k-point): 10 s (18 k-points) and 12 s (3×3×3 k-mesh) on 4 vCPUs (AMD EPYC).", "HSE06 single point with band energies (24 atoms, 18 k-points, bands at 1 k-point): 21 s on 16 vCPUs (AMD EPYC).", "HSE06 single point, 4 runs (48 atoms, 4 k-points, cell with vacuum): 36 to 48 s each on 16 vCPUs (AMD EPYC), summing to 2.8 min.", "Together these used 10 vCPU-hours.", "These runs were for 4 cuts of its faces together."]}}